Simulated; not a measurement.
{"formula": "Au2Se", "space_group": "Pn-3m", "property": "orbital make-up of the electronic states", "method": {"name": "r²SCAN+rVV10, with Löwdin's projections of the states", "program": "our DFT code", "known_error": "In our tests on 61 crystals, our DFT code and VASP agreed within 0.05 eV on a centre and 1 point on a share nine times in ten, but another choice of orbitals often changes a share by 10 to 60% of itself, and typically moves a centre by 0.1 eV, or by 0.3 for an early metal's d and 0.7 for a metal's p."}, "notes": ["Our DFT code projects the states on free atoms' orbitals, made orthogonal by Löwdin's method, and our own script averages over energy, so counts and shares are approximate.", "A shell's centre is the mean energy of the middle 80% of its filled states, over all its element's atoms, and its marks are the means around their 10% and 90% points. Its count includes its share of the bonds, so a formally empty shell has one too.", "Energies are from the valence-band top, and states are counted down to −12 eV, or −17 for Se 4p. A shell may have gaps between its marks, so its centre is a mean and needn't be a level. Weight in a distant band can pull a mark far out, and the centre too.", "The shares of the highest filled and the lowest empty state are means over any states that are degenerate with them. Those within 0.3 eV can differ, since a flatter band nearby can outweigh that state.", "These states are calculated without spin–orbit coupling, which would split Au 5d and Se 4p.", "The remaining notes are on the crystal's structure and ground state.", "The gap in r²SCAN+rVV10 is typically 20 to 30% too narrow, by our tests.", "With spin–orbit coupling a gap in r²SCAN+rVV10 is usually too narrow, so it needn't be nearer the real one than the gap without."], "caution": "Some of these results are doubtful; see the notes after them.", "structure": {"origin_choice": 2, "cell": {"a": 5.503}, "sites": [["Au", "4b", 0, 0, 0], ["Se", "2a", 0.25, 0.25, 0.25]], "relaxed_in": "r²SCAN+rVV10", "starting_structure": "a calculated one from the Alexandria database"}, "values": {"filled_shells": {"Au 5d": {"electrons_per_atom": 9.6, "centre_eV": -2.21, "lower_mark_eV": -4.1, "upper_mark_eV": -1.0}, "Se 4p": {"electrons_per_atom": 4.5, "centre_eV": -3.3, "lower_mark_eV": -5.9, "upper_mark_eV": -0.4}}, "shares_within_0.3_eV_of_the_valence_band_top_percent": {"Au 5d": 45, "Se 4p": 26, "the rest": 30}, "shares_within_0.3_eV_of_the_conduction_band_bottom_percent": {"Au 5d": 28, "Se 4p": 5, "the rest": 67}, "shares_of_the_highest_filled_state_percent": {"Au 5d": 47, "Se 4p": 15, "the rest": 39}, "shares_of_the_lowest_empty_state_percent": {"Au 5d": 31, "the rest": 69}}, "ground_state": {"method": "r²SCAN+rVV10", "program": "our DFT code", "energy_above_hull_meV_per_atom": 166, "magnetic_order": "none"}, "notes_on_the_results": {"notes": ["The rest of the states lies in shells that aren't named, such as most elements' outer s, or in no orbital, as between the atoms. At the conduction-band bottom it is so large that the named shells are a poor description. Most metals' empty p shells aren't projected on, so their neighbours' counts and shares take in part of that weight.", "The remaining notes are on the crystal's structure and ground state.", "Another structure of this formula, one built by analogy with a form of Ag₂Se, in space group Pnma, lies 38 meV per atom below the crystal."]}, "run_times": {"this_property": ["Our DFT code, r²SCAN+rVV10 single point with density of states (6 atoms, 5×5×5 k-mesh, 10×10×10 k-mesh for the density of states): 18 s on 4 vCPUs (AMD EPYC)."]}}